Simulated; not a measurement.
{"formula": "InP", "space_group": "F-43m", "property": "the electronic and static permittivities, Born charges and optical vibrations at Γ", "method": {"name": "the dielectric response, starting from the crystal as relaxed in revPBE", "program": "our DFT code", "run_in": "revPBE", "as_run": ["Our DFT code calculated the response to a field and the vibrations at Γ by perturbation theory in revPBE, for the relaxed crystal. The k-mesh may be coarse for the vibrations. It wasn't refined further, since a small error in their forces would change the static permittivity by under 4%."], "by_quantity": ["birefringence: revPBE, of the electrons alone, at long wavelengths; in size", "refractive index: revPBE, of the electrons alone, at long wavelengths"], "in_general": "Perturbation theory gives the electronic permittivity and, except in most magnets, the Born charges. Where it can't take the ground state's functional, another stands in. Harmonic vibrations give the ions' part. Against measurements, r²SCAN's electronic permittivity was typically 5% off (HSE06's 2%), at worst 31% high or 66% low, and the top frequency 3%. Across 120 crystals, r²SCAN's static permittivity was typically 4% off below 20, and 21% above. Our DFT code gives the electrons' response and force constants. A repeat uses VASP. Our own scripts take slopes where runs give only forces or Berry phases, impose symmetry and sum rules, find the modes, and apply Gonze and Lee's formulas.", "caveats": ["In our tests r²SCAN's ε∞ was 7% above measurement in GaAs, but 29% in Cu₂O, whose band edge has d states."]}, "notes": ["Our DFT code calculated the response to a field and the vibrations at Γ by perturbation theory in revPBE, for the relaxed crystal. The k-mesh may be coarse for the vibrations. It wasn't refined further, since a small error in their forces would change the static permittivity by under 4%."], "caution": "Some of these results are doubtful; see the notes after them.", "values": {"electronic_permittivity": 11.84, "static_permittivity": 15.2, "refractive_index": 3.441, "birefringence": 0, "lowest_optical_vibration_at_Γ_in_cm⁻¹": 278, "highest_vibration_at_Γ_without_the_longitudinal_shift_in_cm⁻¹": 278, "highest_vibration_at_Γ_with_the_longitudinal_shift_in_cm⁻¹": 315}, "structure": {"cell": {"a": 6.001}, "sites": [["In", "4a", 0, 0, 0], ["P", "4c", 0.25, 0.25, 0.25]], "relaxed_in": "revPBE", "starting_structure": "a measured one from the Crystallography Open Database"}, "notes_on_the_results": {"notes": ["Electronic permittivity ε∞, with the ions held: 11.84. Well below the gap and above the vibrations, the mean gives a refractive index of 3.441. In revPBE, whose gaps are usually too narrow, the least direct gap is only 0.43 eV, so the index and the figures that follow from it may be too large. In our tests r²SCAN's ε∞ was 7% above measurement in GaAs, but 29% in Cu₂O, whose band edge has d states.", "Born charges in e, as means over directions: In +2.65, P −2.65.", "Static permittivity, with the ions free and the cell held: 15.2. The ions' part comes from the vibration at 278 cm⁻¹, whose kinetic energy is 79% P and 21% In.", "Optical vibrations at Γ, without the longitudinal shift, in cm⁻¹: 278* (×3). Those marked * are infrared-active. With the field that a long polar wave brings, the highest frequency in any direction is 315 cm⁻¹."], "on_the_method": {"caveats": ["In revPBE, whose gaps are usually too narrow, the least direct gap is only 0.43 eV, so the index and the figures that follow from it may be too large."]}}, "run_times": {"this_calculation": ["Our DFT code, revPBE DFPT Γ-point phonons, permittivity and Born charges with their ground state (2 atoms, 9×9×9 k-mesh, 12×12×12 non-uniform k-mesh for the field's response in a reduced basis): 20 s on 4 vCPUs (Intel Xeon)."]}}